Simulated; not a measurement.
{"formula": "SrCoGa4", "space_group": "Pmma", "property": "surface energy and work function", "of": {"face": "(1 0 0)", "terminations": ["Ga, with Ga at 0.56 Å and SrCoGa at 1.92 Å beneath it as cut", "Ga, with SrCoGa at 1.36 Å beneath it as cut"]}, "method": {"name": "r²SCAN on a slab", "program": "dft", "known_error": "In our r²SCAN tests, work functions were 0.2 eV too low on average and up to 0.7 (37 faces of 16 crystals), and five elements' mean surface energies within 21% of measurement; compounds' are untested."}, "notes": ["The slab has no spin, so any moment that Co would take up at the face is left out.", "The surface stress is rough: in our test on one face of a metal, it went from 0.8 to 1.9 N/m with the mesh and the thickness.", "The cut breaks 20.9 Ga–Ga (2.79 to 2.97 Å), 17.4 Sr–Ga (3.29 to 3.46 Å) and 3.5 Co–Ga (2.28 Å) bonds per nm², for the two new faces together.", "The slab's two sides differ, so its energy and stress are their means, and any pair of numbers is in the order of the terminations.", "The slab is bare and stoichiometric. A learned potential (PET-OMat) chose its cut and starting positions, from which r²SCAN relaxed it, with its middle held. A reconstruction may have been missed, and no other thickness was tried.", "The remaining notes are on the crystal's structure and ground state.", "r²SCAN puts the magnetic metals Cr, Fe and Co too low in energy beside many of their compounds, so one that has been made can seem unstable, most of all where that element is among its competing phases."], "values": {"mean_surface_energy_J_per_m2": 1.2, "work_function_eV": [4.33, 3.86], "mean_tensile_surface_stress_averaged_over_directions_N_per_m": -0.5, "outer_atoms_move_out_from_slab_middle_A": [{"Ga": -0.06}, {"Ga": -0.21}]}, "structure": {"cell": {"a": 7.693, "b": 3.963, "c": 7.251}, "sites": [["Sr", "2e", 0.25, 0, 0.396], ["Co", "2e", 0.25, 0, 0.8306], ["Ga", "2a", 0, 0, 0], ["Ga", "2f", 0.25, 0.5, 0.0557], ["Ga", "4j", 0.0733, 0.5, 0.7216]], "relaxed_in": "r²SCAN", "starting_structure": "a calculated one from the Alexandria database", "slab": {"atoms": 24, "thickness_A": 15.4, "surface_cell": {"a": 3.96, "b": 7.25, "gamma": 90.0}}}, "ground_state": {"method": "r²SCAN", "program": "dft", "energy_above_hull_meV_per_atom": 59, "magnetic_order": "none"}, "notes_on_the_results": {"notes": ["Another cut of this face gives 1.19 J/m²."]}, "run_times": {"this_property": ["The learned potential PET-OMat, first guess at the structure, which DFT may not use (12 atoms): 9 s on 4 vCPUs (Intel Xeon).", "The learned potential PET-OMat, screening and relaxations of candidate slabs, 3 runs (at most 112 atoms): from 72 s (1 face) to 6.0 min (13 faces) on 16 vCPUs, summing to 9.2 min.", "r²SCAN relaxation in a fixed cell, 5 runs (cell with vacuum): from 17 s (24 atoms, 50 k-points, 4 steps) to 3.3 min (48 atoms, 20 k-points, 8 steps) on 16 vCPUs, summing to 9.3 min.", "r²SCAN single point, 3 runs: from 49 s (12 atoms, 1,008 k-points) to 2.9 min (24 atoms, 546 k-points) on 4 vCPUs, summing to 5.6 min.", "r²SCAN single point, 7 runs: from 26 s (12 atoms, 1,008 k-points) to 2.8 min (48 atoms, 56 k-points, cell with vacuum) on 16 vCPUs (Intel Xeon), summing to 13 min.", "Together these used 8.7 vCPU-hours.", "These runs were for 5 cuts of its faces together."]}}